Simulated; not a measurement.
{"material": "amorphous Sc₂Ti₂O₇ on AlGaAs₂", "family": "amorphous insulators on silicon, germanium and other cubic channels", "design": {"channel": "AlGaAs2", "host": "Ti", "guest": "Sc", "share": 0.5, "nitrogen": 0}, "what": "one periodic stack of amorphous Sc₂Ti₂O₇ and AlGaAs₂(001), with two interfaces", "formula": "Al24Ga24Sc24Ti24As40O96", "method": "A stack is periodic, with two abrupt interfaces on AlGaAs₂(001), and has no native oxide, interlayer, hydrogen or fixed charge. Both of the channel's faces end in Al and Ga. The insulator has just enough extra anions to take the electrons of the faces' cut bonds. The channel is an unstrained, ordered cell of eight atoms, and not a random alloy. The insulator was melted and quenched between the faces by the learned potential PET-MAD, with every mass set to 25 u, under restraints that keep the channel whole, its back bonds free of anions, the anions apart and the film unpolarised. Then r²SCAN relaxed it for up to about eight steps at one k-point, with the channel's inner planes held, and lined up the two sides by the potentials at their atoms. The insulator's edges are medians over 6 cells of the glass alone, which PET-MAD quenched and r²SCAN relaxed. They are from PBE0 with 1/ε∞ of exact exchange, in one snapshot of PET-MAD's zero-point and 300 K vibrations. The channel's edges are HSE06's at r²SCAN's lattice, with the valence edge raised as spin–orbit coupling raises r²SCAN's. The code is our DFT code, but for the channel's lattice and spin–orbit shift and the glass's ε∞, which are VASP's.", "check_against_measurements": {"summary": "This method failed its check, against internal photoemission from one group on 12 channels and photoemission from seven groups on silicon. Between channels, a change in the insulator's conduction edge over the channel's valence edge was 0.68 eV off (root mean square), where 0.5 was allowed and predicting no change gives 0.70. A change of insulator was 0.69 eV off for electrons, against 0.64, and 0.87 for holes, against 0.92. Without silica, both were about twice as far off as predicting no change. Against internal photoemission, the conduction edges of insulators other than silica lay 0.5 eV too low on silicon, on average, and 0.5 eV too high on germanium. Barriers for holes were 0.7 eV too high on average, and Al₂O₃'s and HfO₂'s on silicon 0.9 to 2.3 eV too high. Nine of the alloy channels weren't compared, SiGe among them. The channel's gap, which the barrier for electrons subtracts, is unchecked, as are the density, the permittivity and the bonds.", "properties": {}}, "caveats": ["The potential feels no long-range field, and it sets where the ions near the interface end up, and so the interface's dipole. Melting eight pairs again in r²SCAN moved their mean barriers by up to 0.7 eV, and the standard errors leave that out.", "A stack has a gap if r²SCAN gives it over 0.3 eV at its one k-point. The others are averaged in, and the mean is unsound if they are the majority.", "By our own rule, a cell is partly crystallised if its cations' strongest Bragg peak is over half a perfect crystal's. Glassy ones have 0.15 to 0.4 of it, and some lie between.", "The hybrid's gaps of these glasses can miss those of real films by about 2 eV either way. Silica's is 9.9 eV against a measured 8.9 (Afanas'ev and Stesmans, 2000)."], "this_stack": {"electron_barrier_ev": 0.79, "hole_barrier_ev": 2.563, "r2scan_gap_at_one_k_point_ev": 1.7}, "mean_of_all_stacks": {"electron_barrier_ev": 0.323, "hole_barrier_ev": 3.029, "percent_with_a_gap": 100.0}, "partly_crystallised": false, "strongest_bragg_peak_of_the_cations": 0.303, "mean_atom_of_the_channel_faces": {"bonds_to_insulator_anions": 2.0, "bonds_to_insulator_cations": 0.25, "bonds_along_the_face": 0.0, "share_with_under_four_bonds": 0.125}, "largest_force_left_ev_angstrom": 0.497, "quench_ps": 14.1, "structure_from_learned_potential": {"lattice_angstrom": [[11.347, 0.0, 0.0], [0.0, 11.347, 0.0], [0.0, 0.0, 31.489]], "sites_fractional": [["Al", 0.9787, 0.9828, 0.4691], ["Ga", 0.2791, 0.2812, 0.4492], ["Al", 0.9723, 0.4818, 0.4476], ["Ga", 0.2464, 0.7619, 0.4415], ["Al", 0.4825, 0.9708, 0.452], ["Ga", 0.7589, 0.2812, 0.451], ["Al", 0.4867, 0.494, 0.4665], ["Ga", 0.7912, 0.7899, 0.436], ["As", 0.1237, 0.3743, 0.4062], ["As", 0.3783, 0.1224, 0.4087], ["As", 0.1085, 0.8871, 0.4062], ["As", 0.3768, 0.616, 0.4079], ["As", 0.6114, 0.3842, 0.4079], ["As", 0.8787, 0.1272, 0.4115], ["As", 0.6227, 0.8782, 0.403], ["As", 0.8745, 0.6219, 0.4005], ["Al", 0.998, 0.2446, 0.3621], ["Ga", 0.2469, 0.0011, 0.3617], ["Al", 0.0033, 0.7519, 0.3591], ["Ga", 0.2496, 0.5007, 0.3608], ["Al", 0.5022, 0.2501, 0.3619], ["Ga", 0.7557, 0.0117, 0.3617], ["Al", 0.4973, 0.7439, 0.3608], ["Ga", 0.7399, 0.4955, 0.3601], ["As", 0.1246, 0.125, 0.3153], ["As", 0.3754, 0.375, 0.3153], ["As", 0.1246, 0.625, 0.3153], ["As", 0.3754, 0.875, 0.3153], ["As", 0.6246, 0.125, 0.3153], ["As", 0.8754, 0.375, 0.3153], ["As", 0.6246, 0.625, 0.3153], ["As", 0.8754, 0.875, 0.3153], ["Al", 0.0, 0.0, 0.2703], ["Ga", 0.25, 0.25, 0.2703], ["Al", 0.0, 0.5, 0.2703], ["Ga", 0.25, 0.75, 0.2703], ["Al", 0.5, 0.0, 0.2703], ["Ga", 0.75, 0.25, 0.2703], ["Al", 0.5, 0.5, 0.2703], ["Ga", 0.75, 0.75, 0.2703], ["As", 0.1246, 0.375, 0.2252], ["As", 0.3754, 0.125, 0.2252], ["As", 0.1246, 0.875, 0.2252], ["As", 0.3754, 0.625, 0.2252], ["As", 0.6246, 0.375, 0.2252], ["As", 0.8754, 0.125, 0.2252], ["As", 0.6246, 0.875, 0.2252], ["As", 0.8754, 0.625, 0.2252], ["Al", 0.0, 0.25, 0.1802], ["Ga", 0.25, 0.0, 0.1802], ["Al", 0.0, 0.75, 0.1802], ["Ga", 0.25, 0.5, 0.1802], ["Al", 0.5, 0.25, 0.1802], ["Ga", 0.75, 0.0, 0.1802], ["Al", 0.5, 0.75, 0.1802], ["Ga", 0.75, 0.5, 0.1802], ["As", 0.1246, 0.125, 0.1351], ["As", 0.3754, 0.375, 0.1351], ["As", 0.1246, 0.625, 0.1351], ["As", 0.3754, 0.875, 0.1351], ["As", 0.6246, 0.125, 0.1351], ["As", 0.8754, 0.375, 0.1351], ["As", 0.6246, 0.625, 0.1351], ["As", 0.8754, 0.875, 0.1351], ["Al", 0.9967, 0.0056, 0.0892], ["Ga", 0.2542, 0.245, 0.0892], ["Al", 0.9977, 0.5041, 0.0898], ["Ga", 0.2464, 0.7516, 0.091], ["Al", 0.4989, 0.0024, 0.0894], ["Ga", 0.7496, 0.2501, 0.088], ["Al", 0.505, 0.496, 0.0885], ["Ga", 0.7523, 0.7495, 0.0894], ["As", 0.1056, 0.3547, 0.0471], ["As", 0.3915, 0.137, 0.0409], ["As", 0.1354, 0.8905, 0.048], ["As", 0.3664, 0.6176, 0.0463], ["As", 0.6362, 0.3828, 0.0398], ["As", 0.8667, 0.1182, 0.0404], ["As", 0.6115, 0.8619, 0.046], ["As", 0.8948, 0.6482, 0.0427], ["Al", 0.9606, 0.2706, 0.9929], ["Ga", 0.2855, 0.9849, 0.0017], ["Al", 0.0264, 0.7866, 0.9941], ["Ga", 0.2289, 0.4887, 0.0111], ["Al", 0.5437, 0.2317, 0.9917], ["Ga", 0.7174, 0.9928, 0.9988], ["Al", 0.4607, 0.7603, 0.9996], ["Ga", 0.7888, 0.5037, 0.0009], ["O", 0.1509, 0.8468, 0.7184], ["Sc", 0.9931, 0.5788, 0.676], ["Sc", 0.9035, 0.4656, 0.9078], ["O", 0.8384, 0.7763, 0.8636], ["Sc", 0.8887, 0.0747, 0.5678], ["Ti", 0.6341, 0.8884, 0.7609], ["Sc", 0.3959, 0.0227, 0.5915], ["O", 0.008, 0.7517, 0.6566], ["O", 0.0739, 0.4664, 0.6302], ["O", 0.8551, 0.4077, 0.4732], ["O", 0.55, 0.7846, 0.7234], ["O", 0.1455, 0.738, 0.835], ["Ti", 0.9407, 0.1051, 0.6746], ["O", 0.1711, 0.8843, 0.621], ["O", 0.22, 0.0567, 0.5671], ["O", 0.3889, 0.8523, 0.4672], ["Sc", 0.1532, 0.8682, 0.5567], ["O", 0.6002, 0.5438, 0.8516], ["Ti", 0.1587, 0.8357, 0.782], ["O", 0.0046, 0.3458, 0.8669], ["O", 0.2056, 0.4646, 0.9553], ["Ti", 0.7099, 0.1239, 0.8204], ["Sc", 0.4425, 0.7034, 0.7697], ["Ti", 0.0255, 0.3611, 0.5909], ["O", 0.7854, 0.3203, 0.8974], ["O", 0.9036, 0.4364, 0.7115], ["Sc", 0.7886, 0.4962, 0.5291], ["Sc", 0.9695, 0.6582, 0.8298], ["Sc", 0.6489, 0.2083, 0.9112], ["Ti", 0.8201, 0.534, 0.753], ["O", 0.6089, 0.7567, 0.8001], ["O", 0.3874, 0.3756, 0.4818], ["O", 0.8775, 0.6638, 0.7158], ["O", 0.3019, 0.6722, 0.6232], ["O", 0.0378, 0.259, 0.7694], ["O", 0.1236, 0.9728, 0.4978], ["Sc", 0.9558, 0.8324, 0.7207], ["O", 0.7497, 0.7872, 0.6333], ["O", 0.6741, 0.4843, 0.5781], ["O", 0.6175, 0.2365, 0.8469], ["O", 0.8678, 0.0235, 0.6311], ["O", 0.897, 0.4015, 0.9744], ["Sc", 0.3182, 0.264, 0.6989], ["Ti", 0.709, 0.6799, 0.8391], ["O", 0.7414, 0.8776, 0.9526], ["O", 0.581, 0.6248, 0.6546], ["O", 0.9581, 0.0129, 0.7176], ["O", 0.8194, 0.541, 0.8615], ["O", 0.7627, 0.8651, 0.729], ["Ti", 0.1575, 0.1468, 0.7786], ["O", 0.5195, 0.9211, 0.6168], ["O", 0.7693, 0.5927, 0.9494], ["Ti", 0.5307, 0.541, 0.553], ["Ti", 0.3738, 0.7601, 0.5159], ["Sc", 0.348, 0.9547, 0.7246], ["O", 0.6653, 0.367, 0.665], ["O", 0.5287, 0.2943, 0.9424], ["O", 0.0385, 0.1855, 0.5743], ["O", 0.3493, 0.8386, 0.6759], ["O", 0.9744, 0.9227, 0.5655], ["Ti", 0.7138, 0.6269, 0.6086], ["Sc", 0.2598, 0.5015, 0.6208], ["O", 0.8113, 0.651, 0.7942], ["Sc", 0.534, 0.4663, 0.6903], ["O", 0.0657, 0.7065, 0.5683], ["Ti", 0.6799, 0.7258, 0.9422], ["O", 0.4356, 0.5565, 0.7326], ["O", 0.1229, 0.6906, 0.9702], ["O", 0.4877, 0.2751, 0.7127], ["O", 0.6781, 0.5489, 0.7277], ["Sc", 0.7075, 0.4059, 0.8437], ["O", 0.2035, 0.0374, 0.9546], ["O", 0.4118, 0.6622, 0.8312], ["O", 0.8132, 0.6599, 0.563], ["O", 0.9752, 0.897, 0.958], ["O", 0.9981, 0.0245, 0.887], ["O", 0.0467, 0.5786, 0.4801], ["O", 0.3511, 0.8594, 0.5594], ["Ti", 0.255, 0.6189, 0.8323], ["O", 0.2718, 0.1203, 0.7349], ["O", 0.034, 0.5849, 0.894], ["O", 0.2088, 0.2347, 0.5019], ["O", 0.1727, 0.6031, 0.6878], ["O", 0.4562, 0.1737, 0.5574], ["O", 0.8505, 0.228, 0.6931], ["O", 0.0886, 0.1695, 0.6614], ["Sc", 0.4782, 0.6301, 0.8876], ["O", 0.7062, 0.0613, 0.5698], ["Sc", 0.3306, 0.3303, 0.5444], ["O", 0.9861, 0.1827, 0.9479], ["O", 0.7012, 0.1716, 0.7603], ["O", 0.421, 0.4489, 0.5786], ["Ti", 0.0912, 0.3759, 0.818], ["O", 0.4328, 0.6079, 0.5068], ["O", 0.3789, 0.8718, 0.9808], ["O", 0.352, 0.4341, 0.6697], ["O", 0.6213, 0.7433, 0.8894], ["O", 0.5334, 0.6795, 0.9596], ["O", 0.9685, 0.4627, 0.5497], ["O", 0.2553, 0.6311, 0.7715], ["Sc", 0.4589, 0.7531, 0.6323], ["O", 0.22, 0.7326, 0.5041], ["Ti", 0.6017, 0.1332, 0.5317], ["O", 0.2993, 0.6311, 0.8972], ["O", 0.5204, 0.0149, 0.7389], ["Ti", 0.5916, 0.1497, 0.7176], ["O", 0.6863, 0.2381, 0.5025], ["O", 0.954, 0.1061, 0.5057], ["O", 0.1364, 0.9885, 0.7943], ["O", 0.5507, 0.6832, 0.5769], ["Ti", 0.0913, 0.578, 0.5344], ["O", 0.7767, 0.3987, 0.7854], ["O", 0.2365, 0.3767, 0.739], ["Sc", 0.9248, 0.7837, 0.5996], ["O", 0.2156, 0.4664, 0.837], ["O", 0.0027, 0.7836, 0.7783], ["O", 0.6182, 0.5018, 0.5007], ["O", 0.5524, 0.0195, 0.4971], ["O", 0.326, 0.1214, 0.6414], ["O", 0.8249, 0.5488, 0.6423], ["O", 0.8621, 0.179, 0.8179], ["Ti", 0.1651, 0.5961, 0.9268], ["Sc", 0.8655, 0.2652, 0.7577], ["Sc", 0.7, 0.7093, 0.6976], ["Ti", 0.1978, 0.7798, 0.6622], ["Ti", 0.8157, 0.3768, 0.6624], ["O", 0.2082, 0.4836, 0.5512], ["O", 0.8755, 0.8714, 0.4728], ["O", 0.335, 0.851, 0.7732], ["Ti", 0.2749, 0.5233, 0.7254], ["O", 0.6686, 0.9755, 0.8098], ["O", 0.1994, 0.231, 0.8214], ["O", 0.6421, 0.1184, 0.9731], ["Ti", 0.1155, 0.1191, 0.5235], ["O", 0.007, 0.5045, 0.7967], ["O", 0.6439, 0.0932, 0.669], ["O", 0.7642, 0.0755, 0.8842], ["Sc", 0.9174, 0.192, 0.879], ["Ti", 0.055, 0.0337, 0.9408], ["Sc", 0.8481, 0.9194, 0.8984], ["O", 0.2153, 0.3054, 0.5987], ["Ti", 0.1845, 0.1541, 0.6163], ["Sc", 0.6863, 0.9721, 0.6281], ["O", 0.8855, 0.3158, 0.6125]]}, "structure_after_r2scan": {"lattice_angstrom": [[11.347, 0.0, 0.0], [0.0, 11.347, 0.0], [0.0, 0.0, 31.489]], "sites_fractional": [["Al", 0.9877, 0.9832, 0.4641], ["Ga", 0.2727, 0.2808, 0.4478], ["Al", 0.9727, 0.4918, 0.4505], ["Ga", 0.2396, 0.7482, 0.442], ["Al", 0.5059, 0.9851, 0.4505], ["Ga", 0.7684, 0.2701, 0.4483], ["Al", 0.4779, 0.4893, 0.4647], ["Ga", 0.7929, 0.7914, 0.4358], ["As", 0.1203, 0.3809, 0.4068], ["As", 0.3738, 0.1207, 0.409], ["As", 0.1116, 0.88, 0.4049], ["As", 0.3782, 0.6173, 0.4071], ["As", 0.6122, 0.3769, 0.4094], ["As", 0.8827, 0.1223, 0.4089], ["As", 0.6259, 0.8761, 0.401], ["As", 0.8732, 0.6223, 0.4012], ["Al", 0.9994, 0.2486, 0.3614], ["Ga", 0.2474, 0.9994, 0.3611], ["Al", 0.0014, 0.7496, 0.3583], ["Ga", 0.2487, 0.501, 0.3602], ["Al", 0.4997, 0.2472, 0.3621], ["Ga", 0.7557, 0.0094, 0.36], ["Al", 0.4974, 0.745, 0.3598], ["Ga", 0.7393, 0.4935, 0.3607], ["As", 0.1246, 0.125, 0.3153], ["As", 0.3754, 0.375, 0.3153], ["As", 0.1246, 0.625, 0.3153], ["As", 0.3754, 0.875, 0.3153], ["As", 0.6246, 0.125, 0.3153], ["As", 0.8754, 0.375, 0.3153], ["As", 0.6246, 0.625, 0.3153], ["As", 0.8754, 0.875, 0.3153], ["Al", 0.0, 0.0, 0.2703], ["Ga", 0.25, 0.25, 0.2703], ["Al", 0.0, 0.5, 0.2703], ["Ga", 0.25, 0.75, 0.2703], ["Al", 0.5, 0.0, 0.2703], ["Ga", 0.75, 0.25, 0.2703], ["Al", 0.5, 0.5, 0.2703], ["Ga", 0.75, 0.75, 0.2703], ["As", 0.1246, 0.375, 0.2252], ["As", 0.3754, 0.125, 0.2252], ["As", 0.1246, 0.875, 0.2252], ["As", 0.3754, 0.625, 0.2252], ["As", 0.6246, 0.375, 0.2252], ["As", 0.8754, 0.125, 0.2252], ["As", 0.6246, 0.875, 0.2252], ["As", 0.8754, 0.625, 0.2252], ["Al", 0.0, 0.25, 0.1802], ["Ga", 0.25, 0.0, 0.1802], ["Al", 0.0, 0.75, 0.1802], ["Ga", 0.25, 0.5, 0.1802], ["Al", 0.5, 0.25, 0.1802], ["Ga", 0.75, 0.0, 0.1802], ["Al", 0.5, 0.75, 0.1802], ["Ga", 0.75, 0.5, 0.1802], ["As", 0.1246, 0.125, 0.1351], ["As", 0.3754, 0.375, 0.1351], ["As", 0.1246, 0.625, 0.1351], ["As", 0.3754, 0.875, 0.1351], ["As", 0.6246, 0.125, 0.1351], ["As", 0.8754, 0.375, 0.1351], ["As", 0.6246, 0.625, 0.1351], ["As", 0.8754, 0.875, 0.1351], ["Al", 0.9999, 0.0007, 0.0889], ["Ga", 0.2521, 0.2487, 0.0887], ["Al", 0.9984, 0.502, 0.0902], ["Ga", 0.2498, 0.7492, 0.0912], ["Al", 0.4981, 0.0023, 0.0894], ["Ga", 0.75, 0.2485, 0.0891], ["Al", 0.503, 0.4961, 0.0885], ["Ga", 0.7526, 0.7491, 0.0901], ["As", 0.1064, 0.3601, 0.0459], ["As", 0.3881, 0.1356, 0.0411], ["As", 0.1358, 0.8817, 0.0462], ["As", 0.3637, 0.6143, 0.046], ["As", 0.6342, 0.3784, 0.041], ["As", 0.8661, 0.1144, 0.0422], ["As", 0.6109, 0.8589, 0.0469], ["As", 0.8939, 0.6449, 0.0435], ["Al", 0.9628, 0.2636, 0.9957], ["Ga", 0.2874, 0.9806, 0.0015], ["Al", 0.0361, 0.7598, 0.9937], ["Ga", 0.2078, 0.5122, 0.0069], ["Al", 0.5407, 0.2282, 0.9934], ["Ga", 0.718, 0.9898, 0.0006], ["Al", 0.4607, 0.7569, 0.0011], ["Ga", 0.7883, 0.496, 0.0038], ["O", 0.1394, 0.8402, 0.7213], ["Sc", 0.9888, 0.5655, 0.6808], ["Sc", 0.8962, 0.4639, 0.913], ["O", 0.842, 0.7624, 0.8665], ["Sc", 0.8893, 0.0663, 0.5586], ["Ti", 0.6377, 0.8717, 0.7694], ["Sc", 0.3931, 0.0252, 0.5933], ["O", 0.0176, 0.7364, 0.6616], ["O", 0.0509, 0.4684, 0.6293], ["O", 0.8559, 0.4036, 0.4694], ["O", 0.5314, 0.7864, 0.728], ["O", 0.1521, 0.7353, 0.8332], ["Ti", 0.8995, 0.0913, 0.6705], ["O", 0.1367, 0.8954, 0.6227], ["O", 0.2173, 0.0609, 0.5659], ["O", 0.4555, 0.873, 0.484], ["Sc", 0.1666, 0.8737, 0.547], ["O", 0.5964, 0.5317, 0.8554], ["Ti", 0.1548, 0.8536, 0.7826], ["O", 0.0091, 0.3376, 0.8767], ["O", 0.217, 0.4415, 0.9535], ["Ti", 0.7186, 0.1148, 0.8251], ["Sc", 0.4439, 0.6804, 0.772], ["Ti", 0.0059, 0.3517, 0.5926], ["O", 0.7814, 0.314, 0.9013], ["O", 0.8955, 0.4325, 0.7163], ["Sc", 0.7612, 0.4223, 0.5251], ["Sc", 0.9757, 0.6574, 0.8336], ["Sc", 0.6446, 0.1996, 0.9141], ["Ti", 0.8013, 0.5348, 0.7524], ["O", 0.6094, 0.7331, 0.8018], ["O", 0.3669, 0.3856, 0.4801], ["O", 0.8689, 0.6584, 0.7167], ["O", 0.2753, 0.6716, 0.6336], ["O", 0.0476, 0.2567, 0.7761], ["O", 0.1364, 0.9844, 0.4908], ["Sc", 0.9469, 0.821, 0.7246], ["O", 0.7457, 0.7819, 0.6371], ["O", 0.6769, 0.5213, 0.5736], ["O", 0.6185, 0.2234, 0.8488], ["O", 0.8774, 0.9932, 0.6211], ["O", 0.895, 0.3925, 0.9767], ["Sc", 0.3476, 0.2281, 0.6951], ["Ti", 0.7149, 0.6605, 0.8436], ["O", 0.7459, 0.8726, 0.9539], ["O", 0.5584, 0.638, 0.6517], ["O", 0.9358, 0.9963, 0.7101], ["O", 0.8141, 0.5295, 0.8634], ["O", 0.7565, 0.8481, 0.734], ["Ti", 0.1875, 0.1735, 0.7771], ["O", 0.5198, 0.9255, 0.62], ["O", 0.771, 0.5863, 0.9513], ["Ti", 0.5222, 0.5482, 0.5505], ["Ti", 0.4033, 0.7683, 0.5211], ["Sc", 0.3798, 0.9343, 0.728], ["O", 0.6561, 0.37, 0.6617], ["O", 0.5276, 0.2899, 0.9438], ["O", 0.0273, 0.1873, 0.57], ["O", 0.3388, 0.8618, 0.6716], ["O", 0.9947, 0.933, 0.555], ["Ti", 0.7557, 0.6321, 0.6076], ["Sc", 0.2343, 0.4966, 0.6317], ["O", 0.8177, 0.6401, 0.7965], ["Sc", 0.5278, 0.4826, 0.6816], ["O", 0.0872, 0.7237, 0.5675], ["Ti", 0.6832, 0.7208, 0.9449], ["O", 0.4343, 0.5403, 0.7312], ["O", 0.1265, 0.6425, 0.9767], ["O", 0.5166, 0.228, 0.7063], ["O", 0.6631, 0.5543, 0.725], ["Sc", 0.7038, 0.3923, 0.8464], ["O", 0.2069, 0.03, 0.953], ["O", 0.4101, 0.6623, 0.8353], ["O", 0.8682, 0.6805, 0.5734], ["O", 0.9881, 0.8704, 0.9566], ["O", 0.9968, 0.0167, 0.8899], ["O", 0.0316, 0.5866, 0.4887], ["O", 0.3432, 0.8587, 0.568], ["Ti", 0.2561, 0.614, 0.8354], ["O", 0.3005, 0.0967, 0.7344], ["O", 0.0245, 0.5841, 0.8979], ["O", 0.2, 0.2455, 0.5014], ["O", 0.1666, 0.5415, 0.6946], ["O", 0.4796, 0.1431, 0.5582], ["O", 0.8401, 0.2268, 0.6989], ["O", 0.0531, 0.1524, 0.6548], ["Sc", 0.4786, 0.6266, 0.8917], ["O", 0.7104, 0.0334, 0.5624], ["Sc", 0.2869, 0.3734, 0.5409], ["O", 0.9858, 0.1671, 0.9525], ["O", 0.7163, 0.164, 0.7659], ["O", 0.4097, 0.4587, 0.5753], ["Ti", 0.1032, 0.3743, 0.8319], ["O", 0.4377, 0.611, 0.5014], ["O", 0.3836, 0.87, 0.9809], ["O", 0.3539, 0.4132, 0.6703], ["O", 0.6261, 0.7338, 0.8912], ["O", 0.5364, 0.6754, 0.9615], ["O", 0.9325, 0.4448, 0.5529], ["O", 0.2664, 0.571, 0.779], ["Sc", 0.4362, 0.7617, 0.6265], ["O", 0.2474, 0.7609, 0.5003], ["Ti", 0.6179, 0.1334, 0.5305], ["O", 0.3029, 0.64, 0.9037], ["O", 0.5465, 0.0043, 0.7427], ["Ti", 0.63, 0.1257, 0.7183], ["O", 0.7262, 0.2528, 0.5154], ["O", 0.9585, 0.108, 0.4992], ["O", 0.1505, 0.0086, 0.7919], ["O", 0.5087, 0.7043, 0.5676], ["Ti", 0.0386, 0.5848, 0.5448], ["O", 0.7728, 0.4002, 0.7873], ["O", 0.2573, 0.3222, 0.7407], ["Sc", 0.9661, 0.8223, 0.6057], ["O", 0.2132, 0.4719, 0.861], ["O", 0.9978, 0.7971, 0.7838], ["O", 0.5986, 0.4703, 0.5021], ["O", 0.5958, 0.0781, 0.479], ["O", 0.3124, 0.1281, 0.6396], ["O", 0.8272, 0.5357, 0.6453], ["O", 0.8636, 0.1873, 0.8246], ["Ti", 0.1732, 0.5619, 0.922], ["Sc", 0.8744, 0.2686, 0.7629], ["Sc", 0.6794, 0.7152, 0.6964], ["Ti", 0.1864, 0.7971, 0.6629], ["Ti", 0.8067, 0.3679, 0.6658], ["O", 0.1704, 0.496, 0.5552], ["O", 0.8806, 0.8758, 0.4705], ["O", 0.3248, 0.8224, 0.7726], ["Ti", 0.2801, 0.4783, 0.7297], ["O", 0.6854, 0.9605, 0.8151], ["O", 0.224, 0.2482, 0.8236], ["O", 0.6395, 0.114, 0.9752], ["Ti", 0.1154, 0.1216, 0.521], ["O", 0.031, 0.4998, 0.8077], ["O", 0.7046, 0.0619, 0.6712], ["O", 0.7662, 0.0683, 0.8878], ["Sc", 0.9164, 0.1855, 0.8864], ["Ti", 0.0575, 0.0175, 0.9435], ["Sc", 0.8502, 0.9094, 0.9], ["O", 0.1929, 0.309, 0.5997], ["Ti", 0.1654, 0.1515, 0.615], ["Sc", 0.6918, 0.9532, 0.6223], ["O", 0.8701, 0.2982, 0.6172]]}, "definitions": "The barrier for holes is the channel's valence edge less the insulator's, and that for electrons is the insulator's conduction edge less the channel's. By our own rule, the glass's valence edge passes over one filled level for every 20 anions, which in oxides usually puts it 0.2 to 0.7 eV under the highest, and with nitrogen can put it further. Its conduction edge passes over up to as many empty levels that are spread over fewer than ten atoms.", "run_times": ["r²SCAN and HSE06 on the channel's crystal in our DFT code (8 atoms): 41 s on 16 vCPUs (AMD EPYC).", "melt, quench and vibrations of the glass with PET-MAD, 6 runs (110 atoms): 2,311 to 3,301 s each on 4 vCPUs (AMD EPYC).", "r²SCAN relaxation of the glass in our DFT code, 6 runs (110 atoms): 186 to 826 s each on 16 vCPUs (AMD EPYC, Intel Xeon).", "levels of the glass in our DFT code, once with HSE06 and twice with dielectric-dependent PBE0, 6 runs (110 atoms): 238 to 871 s each on 16 vCPUs (AMD EPYC, Intel Xeon).", "melt and quench of the insulator on the channel with PET-MAD, 10 runs (232 atoms): 546 to 1,466 s each on 16 vCPUs (AMD EPYC, Intel Xeon).", "r²SCAN relaxation of the stack in our DFT code, 10 runs (232 atoms): 196 to 830 s each on 16 vCPUs (AMD EPYC, Intel Xeon)."]}